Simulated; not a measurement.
{"material": "amorphous Al₀.₉Sn₀.₁O₁.₅₅ on 4H-SiC", "family": "amorphous insulators on GaN and silicon carbide", "design": {"channel": "4H-SiC", "host": "Al", "guest": "Sn", "share": 0.1, "nitrogen": 0}, "what": "one periodic stack of amorphous Al₀.₉Sn₀.₁O₁.₅₅ and 4H-SiC(0001), with two interfaces", "formula": "Al40Sn4C120H24O80Si120", "method": "Quenched from the melt with the learned potential PET-MAD, and partly relaxed in r²SCAN with the channel's inner planes held. The barriers use this stack's line-up, HSE06 edges for the channel, and dielectric-dependent PBE0 edges for the vibrating glass. The channel is two mirrored halves, whose backs are capped with hydrogen and face each other across a gap.", "check_against_measurements": {"summary": "Barriers for holes were compared with 18 photoemission values from three groups, mostly of simple oxides on GaN. A change of insulator within one group's values was 0.63 eV off, against 1.03 eV for predicting no change, but among the metal oxides alone it was hardly better than predicting no change. Barriers for electrons failed the same check (1.6 eV off, no better than no change), and oxynitrides, the interface's own dipole and the other properties are unchecked.", "properties": {"barrier for holes": {"bar": "missed, with an error in a change of 0.63 eV, where 0.5 was allowed and predicting no change gives 1.03", "least_change_taken_as_resolved": "0.65 eV"}}, "failed": {"barrier for electrons": "an error in a change of 1.63 eV, against a bar of 0.50 and 1.60 for predicting no change"}}, "known_limit": "Against 12 measured cases on GaN and SiC, ten of this method's conduction edges were within about 0.8 eV, as often high as low. MgO's was about 3 eV too low, and that of an oxide of Al and Ti 1.5 eV too high. So a change in the barrier for electrons between insulators was no better than predicting none.", "caveats": ["By our own rule, a cell is partly crystallised if its cations' strongest Bragg peak is over half a perfect crystal's. Glassy ones have 0.15 to 0.4 of it, and some lie between.", "The hybrid's gaps of these glasses can miss those of real films by about 2 eV either way. Silica's is 9.9 eV against a measured 8.9 (Afanas'ev and Stesmans, 2000), and MgO's barriers on GaN are 2.3 eV for holes and 0.1 for electrons, against a measured 1.2 and 2.8 (Supardan and colleagues, 2019)."], "against_photoemission": "This very pair wasn't compared. In the check's Al₂O₃ on 4H-SiC, the insulator's conduction edge over the channel's valence edge is 0.82 eV below one group's measured value, and the barrier for holes is 0.71 eV above one group's measured value. This design may miss by another amount.", "quench_ps": 13.8, "partly_crystallised": false, "strongest_bragg_peak_of_the_cations": 0.333, "barriers_ev": {"electrons": null, "holes": null}, "r2scan_gap_at_one_k_point_ev": 0.034, "largest_force_left_ev_angstrom": 0.159, "structure_from_learned_potential": {"lattice_angstrom": [[9.228, 5.328, 0.0], [-9.228, 5.328, 0.0], [0.0, 0.0, 43.82]], "sites_fractional": [["Si", 0.0048, 0.5009, 0.6255], ["Si", 0.1677, 0.8317, 0.6236], ["Si", 0.0048, 0.0015, 0.6263], ["Si", 0.1638, 0.3306, 0.6251], ["Si", 0.3354, 0.6727, 0.6259], ["Si", 0.3353, 0.171, 0.6249], ["Si", 0.4997, 0.4995, 0.6235], ["Si", 0.6648, 0.8314, 0.6262], ["Si", 0.5084, 0.0029, 0.6261], ["Si", 0.6656, 0.333, 0.6262], ["Si", 0.8362, 0.675, 0.628], ["Si", 0.8353, 0.1717, 0.6259], ["C", 0.1687, 0.6669, 0.6098], ["C", 0.3378, 0.0021, 0.6122], ["C", 0.1674, 0.1667, 0.6103], ["C", 0.3319, 0.5017, 0.6117], ["C", 0.5025, 0.8352, 0.6106], ["C", 0.5017, 0.3343, 0.6099], ["C", 0.6689, 0.6683, 0.611], ["C", 0.8346, 0.0008, 0.6131], ["C", 0.6692, 0.1696, 0.6106], ["C", 0.835, 0.5041, 0.6135], ["C", 0.0012, 0.835, 0.6108], ["C", 0.0004, 0.3337, 0.61], ["Si", 0.167, 0.6663, 0.5676], ["Si", 0.3345, 0.0006, 0.5684], ["Si", 0.1664, 0.1664, 0.5678], ["Si", 0.3325, 0.5005, 0.5683], ["Si", 0.5004, 0.8336, 0.568], ["Si", 0.5004, 0.3332, 0.5676], ["Si", 0.6676, 0.6672, 0.5682], ["Si", 0.8335, 0.0001, 0.5689], ["Si", 0.6671, 0.1672, 0.568], ["Si", 0.8334, 0.5011, 0.5692], ["Si", 0.9995, 0.8333, 0.5681], ["Si", 0.9998, 0.3332, 0.5678], ["C", 0.1667, 0.5, 0.5537], ["C", 0.3333, 0.8333, 0.5537], ["C", 0.1667, 1.0, 0.5537], ["C", 0.3333, 0.3333, 0.5537], ["C", 0.5, 0.6667, 0.5537], ["C", 0.5, 0.1667, 0.5537], ["C", 0.6667, 0.5, 0.5537], ["C", 0.8333, 0.8333, 0.5537], ["C", 0.6667, 1.0, 0.5537], ["C", 0.8333, 0.3333, 0.5537], ["C", 0.0, 0.6667, 0.5537], ["C", 0.0, 0.1667, 0.5537], ["Si", 0.1667, 0.5, 0.5105], ["Si", 0.3333, 0.8333, 0.5105], ["Si", 0.1667, 1.0, 0.5105], ["Si", 0.3333, 0.3333, 0.5105], ["Si", 0.5, 0.6667, 0.5105], ["Si", 0.5, 0.1667, 0.5105], ["Si", 0.6667, 0.5, 0.5105], ["Si", 0.8333, 0.8333, 0.5105], ["Si", 0.6667, 1.0, 0.5105], ["Si", 0.8333, 0.3333, 0.5105], ["Si", 0.0, 0.6667, 0.5105], ["Si", 0.0, 0.1667, 0.5105], ["C", 0.1667, 0.6667, 0.4961], ["C", 0.3333, 0.0, 0.4961], ["C", 0.1667, 0.1667, 0.4961], ["C", 0.3333, 0.5, 0.4961], ["C", 0.5, 0.8333, 0.4961], ["C", 0.5, 0.3333, 0.4961], ["C", 0.6667, 0.6667, 0.4961], ["C", 0.8333, 0.0, 0.4961], ["C", 0.6667, 0.1667, 0.4961], ["C", 0.8333, 0.5, 0.4961], ["C", 0.0, 0.8333, 0.4961], ["C", 0.0, 0.3333, 0.4961], ["Si", 0.1667, 0.6667, 0.453], ["Si", 0.3333, 0.0, 0.453], ["Si", 0.1667, 0.1667, 0.453], ["Si", 0.3333, 0.5, 0.453], ["Si", 0.5, 0.8333, 0.453], ["Si", 0.5, 0.3333, 0.453], ["Si", 0.6667, 0.6667, 0.453], ["Si", 0.8333, 0.0, 0.453], ["Si", 0.6667, 0.1667, 0.453], ["Si", 0.8333, 0.5, 0.453], ["Si", 0.0, 0.8333, 0.453], ["Si", 0.0, 0.3333, 0.453], ["C", 1.0, 0.5, 0.4388], ["C", 0.1667, 0.8333, 0.4388], ["C", 0.0, 0.0, 0.4388], ["C", 0.1667, 0.3333, 0.4388], ["C", 0.3333, 0.6667, 0.4388], ["C", 0.3333, 0.1667, 0.4388], ["C", 0.5, 0.5, 0.4388], ["C", 0.6667, 0.8333, 0.4388], ["C", 0.5, 1.0, 0.4388], ["C", 0.6667, 0.3333, 0.4388], ["C", 0.8333, 0.6667, 0.4388], ["C", 0.8333, 0.1667, 0.4388], ["Si", 1.0, 0.5, 0.3955], ["Si", 0.1667, 0.8333, 0.3955], ["Si", 0.0, 0.0, 0.3955], ["Si", 0.1667, 0.3333, 0.3955], ["Si", 0.3333, 0.6667, 0.3955], ["Si", 0.3333, 0.1667, 0.3955], ["Si", 0.5, 0.5, 0.3955], ["Si", 0.6667, 0.8333, 0.3955], ["Si", 0.5, 1.0, 0.3955], ["Si", 0.6667, 0.3333, 0.3955], ["Si", 0.8333, 0.6667, 0.3955], ["Si", 0.8333, 0.1667, 0.3955], ["C", 0.1667, 0.6667, 0.3812], ["C", 0.3333, 0.0, 0.3812], ["C", 0.1667, 0.1667, 0.3812], ["C", 0.3333, 0.5, 0.3812], ["C", 0.5, 0.8333, 0.3812], ["C", 0.5, 0.3333, 0.3812], ["C", 0.6667, 0.6667, 0.3812], ["C", 0.8333, 0.0, 0.3812], ["C", 0.6667, 0.1667, 0.3812], ["C", 0.8333, 0.5, 0.3812], ["C", 0.0, 0.8333, 0.3812], ["C", 0.0, 0.3333, 0.3812], ["H", 0.1667, 0.6667, 0.3567], ["H", 0.3333, 0.0, 0.3567], ["H", 0.1667, 0.1667, 0.3567], ["H", 0.3333, 0.5, 0.3567], ["H", 0.5, 0.8333, 0.3567], ["H", 0.5, 0.3333, 0.3567], ["H", 0.6667, 0.6667, 0.3567], ["H", 0.8333, 0.0, 0.3567], ["H", 0.6667, 0.1667, 0.3567], ["H", 0.8333, 0.5, 0.3567], ["H", 0.0, 0.8333, 0.3567], ["H", 0.0, 0.3333, 0.3567], ["Si", 0.0005, 0.5068, 0.9996], ["Si", 0.1645, 0.8364, 0.9987], ["Si", 0.002, 0.0049, 0.9996], ["Si", 0.1693, 0.3416, 0.002], ["Si", 0.3376, 0.6724, 0.0005], ["Si", 0.3335, 0.1731, 0.9996], ["Si", 0.5013, 0.5063, 0.0001], ["Si", 0.6653, 0.8371, 0.9993], ["Si", 0.5005, 0.0007, 0.9979], ["Si", 0.6693, 0.3406, 0.9979], ["Si", 0.8341, 0.6776, 0.0001], ["Si", 0.836, 0.1717, 0.9986], ["C", 0.1686, 0.6717, 0.0138], ["C", 0.3333, 0.0034, 0.0129], ["C", 0.1667, 0.1723, 0.0148], ["C", 0.3361, 0.5054, 0.0155], ["C", 0.5014, 0.8374, 0.0151], ["C", 0.5024, 0.339, 0.0138], ["C", 0.6659, 0.6714, 0.015], ["C", 0.8333, 0.0038, 0.0134], ["C", 0.6677, 0.1713, 0.0125], ["C", 0.8346, 0.5073, 0.0136], ["C", 0.0023, 0.8391, 0.0151], ["C", 0.9995, 0.3387, 0.0147], ["Si", 0.167, 0.6677, 0.057], ["Si", 0.3332, 0.0003, 0.0564], ["Si", 0.1664, 0.1672, 0.0574], ["Si", 0.3342, 0.501, 0.0579], ["Si", 0.5004, 0.8342, 0.0573], ["Si", 0.5008, 0.3344, 0.0569], ["Si", 0.6663, 0.6675, 0.0574], ["Si", 0.833, 0.0006, 0.0567], ["Si", 0.6667, 0.1674, 0.0562], ["Si", 0.8334, 0.5012, 0.0568], ["Si", 0.0006, 0.8343, 0.0574], ["Si", 0.9993, 0.334, 0.0574], ["C", 0.1667, 0.5, 0.0717], ["C", 0.3333, 0.8333, 0.0717], ["C", 0.1667, 1.0, 0.0717], ["C", 0.3333, 0.3333, 0.0717], ["C", 0.5, 0.6667, 0.0717], ["C", 0.5, 0.1667, 0.0717], ["C", 0.6667, 0.5, 0.0717], ["C", 0.8333, 0.8333, 0.0717], ["C", 0.6667, 1.0, 0.0717], ["C", 0.8333, 0.3333, 0.0717], ["C", 0.0, 0.6667, 0.0717], ["C", 0.0, 0.1667, 0.0717], ["Si", 0.1667, 0.5, 0.1149], ["Si", 0.3333, 0.8333, 0.1149], ["Si", 0.1667, 1.0, 0.1149], ["Si", 0.3333, 0.3333, 0.1149], ["Si", 0.5, 0.6667, 0.1149], ["Si", 0.5, 0.1667, 0.1149], ["Si", 0.6667, 0.5, 0.1149], ["Si", 0.8333, 0.8333, 0.1149], ["Si", 0.6667, 1.0, 0.1149], ["Si", 0.8333, 0.3333, 0.1149], ["Si", 0.0, 0.6667, 0.1149], ["Si", 0.0, 0.1667, 0.1149], ["C", 0.1667, 0.6667, 0.1293], ["C", 0.3333, 0.0, 0.1293], ["C", 0.1667, 0.1667, 0.1293], ["C", 0.3333, 0.5, 0.1293], ["C", 0.5, 0.8333, 0.1293], ["C", 0.5, 0.3333, 0.1293], ["C", 0.6667, 0.6667, 0.1293], ["C", 0.8333, 0.0, 0.1293], ["C", 0.6667, 0.1667, 0.1293], ["C", 0.8333, 0.5, 0.1293], ["C", 0.0, 0.8333, 0.1293], ["C", 0.0, 0.3333, 0.1293], ["Si", 0.1667, 0.6667, 0.1724], ["Si", 0.3333, 0.0, 0.1724], ["Si", 0.1667, 0.1667, 0.1724], ["Si", 0.3333, 0.5, 0.1724], ["Si", 0.5, 0.8333, 0.1724], ["Si", 0.5, 0.3333, 0.1724], ["Si", 0.6667, 0.6667, 0.1724], ["Si", 0.8333, 0.0, 0.1724], ["Si", 0.6667, 0.1667, 0.1724], ["Si", 0.8333, 0.5, 0.1724], ["Si", 0.0, 0.8333, 0.1724], ["Si", 0.0, 0.3333, 0.1724], ["C", 1.0, 0.5, 0.1866], ["C", 0.1667, 0.8333, 0.1866], ["C", 0.0, 0.0, 0.1866], ["C", 0.1667, 0.3333, 0.1866], ["C", 0.3333, 0.6667, 0.1866], ["C", 0.3333, 0.1667, 0.1866], ["C", 0.5, 0.5, 0.1866], ["C", 0.6667, 0.8333, 0.1866], ["C", 0.5, 1.0, 0.1866], ["C", 0.6667, 0.3333, 0.1866], ["C", 0.8333, 0.6667, 0.1866], ["C", 0.8333, 0.1667, 0.1866], ["Si", 1.0, 0.5, 0.2298], ["Si", 0.1667, 0.8333, 0.2298], ["Si", 0.0, 0.0, 0.2298], ["Si", 0.1667, 0.3333, 0.2298], ["Si", 0.3333, 0.6667, 0.2298], ["Si", 0.3333, 0.1667, 0.2298], ["Si", 0.5, 0.5, 0.2298], ["Si", 0.6667, 0.8333, 0.2298], ["Si", 0.5, 1.0, 0.2298], ["Si", 0.6667, 0.3333, 0.2298], ["Si", 0.8333, 0.6667, 0.2298], ["Si", 0.8333, 0.1667, 0.2298], ["C", 0.1667, 0.6667, 0.2442], ["C", 0.3333, 0.0, 0.2442], ["C", 0.1667, 0.1667, 0.2442], ["C", 0.3333, 0.5, 0.2442], ["C", 0.5, 0.8333, 0.2442], ["C", 0.5, 0.3333, 0.2442], ["C", 0.6667, 0.6667, 0.2442], ["C", 0.8333, 0.0, 0.2442], ["C", 0.6667, 0.1667, 0.2442], ["C", 0.8333, 0.5, 0.2442], ["C", 0.0, 0.8333, 0.2442], ["C", 0.0, 0.3333, 0.2442], ["H", 0.1667, 0.6667, 0.2686], ["H", 0.3333, 0.0, 0.2686], ["H", 0.1667, 0.1667, 0.2686], ["H", 0.3333, 0.5, 0.2686], ["H", 0.5, 0.8333, 0.2686], ["H", 0.5, 0.3333, 0.2686], ["H", 0.6667, 0.6667, 0.2686], ["H", 0.8333, 0.0, 0.2686], ["H", 0.6667, 0.1667, 0.2686], ["H", 0.8333, 0.5, 0.2686], ["H", 0.0, 0.8333, 0.2686], ["H", 0.0, 0.3333, 0.2686], ["Al", 0.6196, 0.6463, 0.6846], ["O", 0.3026, 0.0735, 0.7587], ["O", 0.3271, 0.1368, 0.8576], ["O", 0.3263, 0.3104, 0.8057], ["Al", 0.6696, 0.1662, 0.6903], ["O", 0.0356, 0.632, 0.8156], ["O", 0.8217, 0.0573, 0.8669], ["O", 0.8644, 0.1896, 0.9614], ["O", 0.4893, 0.6662, 0.9162], ["O", 0.734, 0.3541, 0.8906], ["Sn", 0.9657, 0.1211, 0.8222], ["Al", 0.9967, 0.336, 0.6866], ["O", 0.2695, 0.8861, 0.8261], ["O", 0.8481, 0.5968, 0.8561], ["Al", 0.4708, 0.8449, 0.9339], ["O", 0.6227, 0.5041, 0.706], ["Al", 0.8605, 0.4384, 0.8607], ["O", 0.837, 0.1926, 0.6628], ["Al", 0.1872, 0.6811, 0.6879], ["O", 0.5005, 0.9796, 0.962], ["O", 0.153, 0.8101, 0.6602], ["O", 0.8158, 0.3363, 0.8233], ["O", 0.1602, 0.5152, 0.9196], ["Al", 0.5185, 0.6867, 0.7506], ["O", 0.504, 0.8018, 0.855], ["Al", 0.0212, 0.3575, 0.9451], ["O", 0.643, 0.312, 0.6631], ["O", 0.838, 0.3026, 0.7104], ["O", 0.1586, 0.0425, 0.9124], ["O", 0.6784, 0.354, 0.9613], ["Al", 0.3418, 0.0185, 0.7188], ["O", 0.8344, 0.9756, 0.7688], ["Al", 0.9688, 0.7564, 0.8283], ["O", 0.3227, 0.6674, 0.8065], ["Al", 0.32, 0.4921, 0.803], ["Al", 0.4986, 0.3263, 0.6879], ["O", 0.1771, 0.3696, 0.965], ["O", 0.0447, 0.693, 0.7076], ["O", 0.3565, 0.5203, 0.7611], ["Al", 0.6994, 0.0045, 0.7534], ["O", 0.4997, 0.1641, 0.8063], ["O", 0.6457, 0.0044, 0.7144], ["O", 0.9669, 0.8066, 0.7493], ["Al", 0.5514, 0.2638, 0.875], ["O", 0.5475, 0.103, 0.8627], ["O", 0.0282, 0.4991, 0.6619], ["Al", 0.6617, 0.3994, 0.9246], ["O", 0.0288, 0.4487, 0.8605], ["O", 0.6753, 0.6899, 0.8664], ["O", 0.1541, 0.5104, 0.7075], ["Al", 0.1696, 0.1596, 0.6874], ["O", 0.8286, 0.7049, 0.9639], ["Al", 0.6658, 0.5158, 0.7444], ["O", 0.3484, 0.6717, 0.9633], ["O", 0.5446, 0.3948, 0.8488], ["Al", 0.6673, 0.6844, 0.941], ["O", 0.0088, 0.0022, 0.963], ["Al", 0.3067, 0.2108, 0.9263], ["Al", 0.1415, 0.0373, 0.8729], ["Al", 0.0064, 0.6528, 0.7465], ["O", 0.9855, 0.2443, 0.9119], ["O", 0.8467, 0.8555, 0.9161], ["O", 0.5455, 0.8414, 0.7705], ["O", 0.8231, 0.5094, 0.7482], ["Al", 0.1426, 0.6948, 0.9284], ["O", 0.5213, 0.6183, 0.8127], ["Al", 0.4029, 0.0464, 0.8366], ["O", 0.0435, 0.9212, 0.802], ["O", 0.5046, 0.496, 0.6603], ["O", 0.3456, 0.4838, 0.8592], ["O", 0.702, 0.5741, 0.9152], ["Al", 0.6288, 0.9873, 0.8641], ["O", 0.334, 0.3048, 0.7085], ["Al", 0.0063, 0.4507, 0.8085], ["O", 0.0267, 0.9999, 0.6636], ["Al", 0.5149, 0.7953, 0.8128], ["O", 0.2892, 0.3622, 0.9144], ["O", 0.0047, 0.5042, 0.962], ["O", 0.6798, 0.6825, 0.7542], ["Sn", 0.8315, 0.0375, 0.9139], ["O", 0.331, 0.1854, 0.9636], ["O", 0.3434, 0.8531, 0.7078], ["Al", 0.0329, 0.8346, 0.6857], ["O", 0.4827, 0.2704, 0.9107], ["Al", 0.2143, 0.742, 0.8026], ["O", 0.801, 0.6982, 0.8078], ["O", 0.5102, 0.6962, 0.7103], ["Al", 0.016, 0.8711, 0.9382], ["O", 0.3359, 0.1917, 0.6616], ["O", 0.6559, 0.829, 0.9617], ["O", 0.5398, 0.0062, 0.6628], ["Al", 0.8436, 0.7102, 0.888], ["O", 0.6418, 0.8078, 0.6634], ["Al", 0.6724, 0.1756, 0.8058], ["O", 0.0087, 0.4657, 0.7672], ["O", 0.5089, 0.1741, 0.708], ["Al", 0.5036, 0.8525, 0.6908], ["Al", 0.4111, 0.2322, 0.7819], ["O", 0.1415, 0.2049, 0.8598], ["O", 0.6222, 0.9629, 0.9077], ["Al", 0.1341, 0.9227, 0.7685], ["Al", 0.841, 0.816, 0.7745], ["O", 0.3399, 0.7006, 0.6628], ["O", 0.0017, 0.7255, 0.9126], ["O", 0.5005, 0.5253, 0.9624], ["O", 0.7346, 0.1828, 0.7679], ["O", 0.5429, 0.3739, 0.7642], ["Al", 0.6549, 0.5864, 0.833], ["O", 0.6313, 0.0019, 0.8198], ["O", 0.0607, 0.2252, 0.7132], ["O", 0.314, 0.8056, 0.9143], ["O", 0.9967, 0.8704, 0.8615], ["O", 0.1755, 0.7786, 0.7659], ["Al", 0.3367, 0.5192, 0.9398], ["Al", 0.5002, 0.6577, 0.8754], ["Sn", 0.149, 0.3852, 0.883], ["O", 0.1252, 0.38, 0.8103], ["O", 0.1405, 0.3052, 0.6619], ["O", 0.8408, 0.709, 0.6655], ["Al", 0.3456, 0.3144, 0.8458], ["Al", 0.8436, 0.3537, 0.7481], ["O", 0.138, 0.8188, 0.9614], ["Sn", 0.2396, 0.4058, 0.7263], ["O", 0.1716, 0.9982, 0.7057]]}, "structure_after_r2scan": {"lattice_angstrom": [[9.228, 5.328, 0.0], [-9.228, 5.328, 0.0], [0.0, 0.0, 43.82]], "sites_fractional": [["Si", 0.0034, 0.4999, 0.6257], ["Si", 0.1673, 0.8305, 0.6229], ["Si", 0.0034, 0.0008, 0.6255], ["Si", 0.1634, 0.3302, 0.6253], ["Si", 0.334, 0.6702, 0.6259], ["Si", 0.3341, 0.1693, 0.6245], ["Si", 0.4994, 0.4964, 0.6236], ["Si", 0.6622, 0.8286, 0.6263], ["Si", 0.5072, 0.0006, 0.6262], ["Si", 0.6639, 0.3299, 0.6262], ["Si", 0.8335, 0.6728, 0.6273], ["Si", 0.8338, 0.1699, 0.6259], ["C", 0.1674, 0.6649, 0.6099], ["C", 0.337, 0.0008, 0.6122], ["C", 0.1664, 0.1662, 0.6103], ["C", 0.332, 0.5, 0.6121], ["C", 0.5005, 0.833, 0.6108], ["C", 0.5008, 0.332, 0.6098], ["C", 0.6666, 0.6661, 0.6109], ["C", 0.8325, 0.9989, 0.6134], ["C", 0.668, 0.1673, 0.6107], ["C", 0.8335, 0.502, 0.6138], ["C", 0.0, 0.8337, 0.6107], ["C", 0.9994, 0.3328, 0.6105], ["Si", 0.1669, 0.6658, 0.5676], ["Si", 0.3348, 0.0006, 0.5684], ["Si", 0.1665, 0.1666, 0.5678], ["Si", 0.3327, 0.5002, 0.5684], ["Si", 0.5001, 0.8333, 0.5681], ["Si", 0.5004, 0.333, 0.5676], ["Si", 0.6672, 0.6669, 0.5681], ["Si", 0.8331, 0.9998, 0.5689], ["Si", 0.667, 0.1669, 0.5681], ["Si", 0.8333, 0.5007, 0.5691], ["Si", 0.9994, 0.8331, 0.5679], ["Si", 0.9998, 0.3333, 0.568], ["C", 0.1667, 0.5, 0.5537], ["C", 0.3333, 0.8333, 0.5537], ["C", 0.1667, 1.0, 0.5537], ["C", 0.3333, 0.3333, 0.5537], ["C", 0.5, 0.6667, 0.5537], ["C", 0.5, 0.1667, 0.5537], ["C", 0.6667, 0.5, 0.5537], ["C", 0.8333, 0.8333, 0.5537], ["C", 0.6667, 1.0, 0.5537], ["C", 0.8333, 0.3333, 0.5537], ["C", 0.0, 0.6667, 0.5537], ["C", 0.0, 0.1667, 0.5537], ["Si", 0.1667, 0.5, 0.5105], ["Si", 0.3333, 0.8333, 0.5105], ["Si", 0.1667, 1.0, 0.5105], ["Si", 0.3333, 0.3333, 0.5105], ["Si", 0.5, 0.6667, 0.5105], ["Si", 0.5, 0.1667, 0.5105], ["Si", 0.6667, 0.5, 0.5105], ["Si", 0.8333, 0.8333, 0.5105], ["Si", 0.6667, 1.0, 0.5105], ["Si", 0.8333, 0.3333, 0.5105], ["Si", 0.0, 0.6667, 0.5105], ["Si", 0.0, 0.1667, 0.5105], ["C", 0.1667, 0.6667, 0.4961], ["C", 0.3333, 0.0, 0.4961], ["C", 0.1667, 0.1667, 0.4961], ["C", 0.3333, 0.5, 0.4961], ["C", 0.5, 0.8333, 0.4961], ["C", 0.5, 0.3333, 0.4961], ["C", 0.6667, 0.6667, 0.4961], ["C", 0.8333, 0.0, 0.4961], ["C", 0.6667, 0.1667, 0.4961], ["C", 0.8333, 0.5, 0.4961], ["C", 0.0, 0.8333, 0.4961], ["C", 0.0, 0.3333, 0.4961], ["Si", 0.1667, 0.6667, 0.453], ["Si", 0.3333, 0.0, 0.453], ["Si", 0.1667, 0.1667, 0.453], ["Si", 0.3333, 0.5, 0.453], ["Si", 0.5, 0.8333, 0.453], ["Si", 0.5, 0.3333, 0.453], ["Si", 0.6667, 0.6667, 0.453], ["Si", 0.8333, 0.0, 0.453], ["Si", 0.6667, 0.1667, 0.453], ["Si", 0.8333, 0.5, 0.453], ["Si", 0.0, 0.8333, 0.453], ["Si", 0.0, 0.3333, 0.453], ["C", 1.0, 0.5, 0.4388], ["C", 0.1667, 0.8333, 0.4388], ["C", 0.0, 0.0, 0.4388], ["C", 0.1667, 0.3333, 0.4388], ["C", 0.3333, 0.6667, 0.4388], ["C", 0.3333, 0.1667, 0.4388], ["C", 0.5, 0.5, 0.4388], ["C", 0.6667, 0.8333, 0.4388], ["C", 0.5, 1.0, 0.4388], ["C", 0.6667, 0.3333, 0.4388], ["C", 0.8333, 0.6667, 0.4388], ["C", 0.8333, 0.1667, 0.4388], ["Si", 1.0, 0.5, 0.3955], ["Si", 0.1667, 0.8333, 0.3955], ["Si", 0.0, 0.0, 0.3955], ["Si", 0.1667, 0.3333, 0.3955], ["Si", 0.3333, 0.6667, 0.3955], ["Si", 0.3333, 0.1667, 0.3955], ["Si", 0.5, 0.5, 0.3955], ["Si", 0.6667, 0.8333, 0.3955], ["Si", 0.5, 1.0, 0.3955], ["Si", 0.6667, 0.3333, 0.3955], ["Si", 0.8333, 0.6667, 0.3955], ["Si", 0.8333, 0.1667, 0.3955], ["C", 0.1667, 0.6667, 0.3812], ["C", 0.3333, 0.0, 0.3812], ["C", 0.1667, 0.1667, 0.3812], ["C", 0.3333, 0.5, 0.3812], ["C", 0.5, 0.8333, 0.3812], ["C", 0.5, 0.3333, 0.3812], ["C", 0.6667, 0.6667, 0.3812], ["C", 0.8333, 0.0, 0.3812], ["C", 0.6667, 0.1667, 0.3812], ["C", 0.8333, 0.5, 0.3812], ["C", 0.0, 0.8333, 0.3812], ["C", 0.0, 0.3333, 0.3812], ["H", 0.1667, 0.6667, 0.3567], ["H", 0.3333, 0.0, 0.3567], ["H", 0.1667, 0.1667, 0.3567], ["H", 0.3333, 0.5, 0.3567], ["H", 0.5, 0.8333, 0.3567], ["H", 0.5, 0.3333, 0.3567], ["H", 0.6667, 0.6667, 0.3567], ["H", 0.8333, 0.0, 0.3567], ["H", 0.6667, 0.1667, 0.3567], ["H", 0.8333, 0.5, 0.3567], ["H", 0.0, 0.8333, 0.3567], ["H", 0.0, 0.3333, 0.3567], ["Si", 0.0015, 0.503, 0.9993], ["Si", 0.1627, 0.8315, 0.9993], ["Si", 0.999, 0.9995, 0.999], ["Si", 0.1678, 0.3359, 0.0024], ["Si", 0.3366, 0.6664, 0.0005], ["Si", 0.3314, 0.1665, 1.0], ["Si", 0.4989, 0.4993, 0.0009], ["Si", 0.664, 0.8316, 0.9989], ["Si", 0.4987, 0.9956, 0.9981], ["Si", 0.6667, 0.3331, 0.9987], ["Si", 0.8322, 0.6711, 0.0005], ["Si", 0.8348, 0.1688, 0.9991], ["C", 0.1682, 0.6674, 0.0137], ["C", 0.3317, 0.9981, 0.0131], ["C", 0.164, 0.1663, 0.0146], ["C", 0.3342, 0.5, 0.0157], ["C", 0.5002, 0.8322, 0.0148], ["C", 0.5, 0.3327, 0.0141], ["C", 0.6643, 0.6661, 0.0149], ["C", 0.8313, 0.9993, 0.0131], ["C", 0.6653, 0.1652, 0.013], ["C", 0.8337, 0.5018, 0.0132], ["C", 0.9998, 0.8344, 0.015], ["C", 0.9991, 0.3354, 0.0148], ["Si", 0.1672, 0.6671, 0.057], ["Si", 0.3333, 0.9996, 0.0566], ["Si", 0.166, 0.1663, 0.0573], ["Si", 0.3341, 0.5005, 0.058], ["Si", 0.5005, 0.8335, 0.0573], ["Si", 0.5005, 0.3335, 0.0571], ["Si", 0.6663, 0.667, 0.0575], ["Si", 0.8329, 0.9999, 0.0566], ["Si", 0.6664, 0.1663, 0.0565], ["Si", 0.8338, 0.5005, 0.0568], ["Si", 0.0004, 0.834, 0.0574], ["Si", 0.9996, 0.3339, 0.0575], ["C", 0.1667, 0.5, 0.0717], ["C", 0.3333, 0.8333, 0.0717], ["C", 0.1667, 1.0, 0.0717], ["C", 0.3333, 0.3333, 0.0717], ["C", 0.5, 0.6667, 0.0717], ["C", 0.5, 0.1667, 0.0717], ["C", 0.6667, 0.5, 0.0717], ["C", 0.8333, 0.8333, 0.0717], ["C", 0.6667, 1.0, 0.0717], ["C", 0.8333, 0.3333, 0.0717], ["C", 0.0, 0.6667, 0.0717], ["C", 0.0, 0.1667, 0.0717], ["Si", 0.1667, 0.5, 0.1149], ["Si", 0.3333, 0.8333, 0.1149], ["Si", 0.1667, 1.0, 0.1149], ["Si", 0.3333, 0.3333, 0.1149], ["Si", 0.5, 0.6667, 0.1149], ["Si", 0.5, 0.1667, 0.1149], ["Si", 0.6667, 0.5, 0.1149], ["Si", 0.8333, 0.8333, 0.1149], ["Si", 0.6667, 1.0, 0.1149], ["Si", 0.8333, 0.3333, 0.1149], ["Si", 0.0, 0.6667, 0.1149], ["Si", 0.0, 0.1667, 0.1149], ["C", 0.1667, 0.6667, 0.1293], ["C", 0.3333, 0.0, 0.1293], ["C", 0.1667, 0.1667, 0.1293], ["C", 0.3333, 0.5, 0.1293], ["C", 0.5, 0.8333, 0.1293], ["C", 0.5, 0.3333, 0.1293], ["C", 0.6667, 0.6667, 0.1293], ["C", 0.8333, 0.0, 0.1293], ["C", 0.6667, 0.1667, 0.1293], ["C", 0.8333, 0.5, 0.1293], ["C", 0.0, 0.8333, 0.1293], ["C", 0.0, 0.3333, 0.1293], ["Si", 0.1667, 0.6667, 0.1724], ["Si", 0.3333, 0.0, 0.1724], ["Si", 0.1667, 0.1667, 0.1724], ["Si", 0.3333, 0.5, 0.1724], ["Si", 0.5, 0.8333, 0.1724], ["Si", 0.5, 0.3333, 0.1724], ["Si", 0.6667, 0.6667, 0.1724], ["Si", 0.8333, 0.0, 0.1724], ["Si", 0.6667, 0.1667, 0.1724], ["Si", 0.8333, 0.5, 0.1724], ["Si", 0.0, 0.8333, 0.1724], ["Si", 0.0, 0.3333, 0.1724], ["C", 1.0, 0.5, 0.1866], ["C", 0.1667, 0.8333, 0.1866], ["C", 0.0, 0.0, 0.1866], ["C", 0.1667, 0.3333, 0.1866], ["C", 0.3333, 0.6667, 0.1866], ["C", 0.3333, 0.1667, 0.1866], ["C", 0.5, 0.5, 0.1866], ["C", 0.6667, 0.8333, 0.1866], ["C", 0.5, 1.0, 0.1866], ["C", 0.6667, 0.3333, 0.1866], ["C", 0.8333, 0.6667, 0.1866], ["C", 0.8333, 0.1667, 0.1866], ["Si", 1.0, 0.5, 0.2298], ["Si", 0.1667, 0.8333, 0.2298], ["Si", 0.0, 0.0, 0.2298], ["Si", 0.1667, 0.3333, 0.2298], ["Si", 0.3333, 0.6667, 0.2298], ["Si", 0.3333, 0.1667, 0.2298], ["Si", 0.5, 0.5, 0.2298], ["Si", 0.6667, 0.8333, 0.2298], ["Si", 0.5, 1.0, 0.2298], ["Si", 0.6667, 0.3333, 0.2298], ["Si", 0.8333, 0.6667, 0.2298], ["Si", 0.8333, 0.1667, 0.2298], ["C", 0.1667, 0.6667, 0.2442], ["C", 0.3333, 0.0, 0.2442], ["C", 0.1667, 0.1667, 0.2442], ["C", 0.3333, 0.5, 0.2442], ["C", 0.5, 0.8333, 0.2442], ["C", 0.5, 0.3333, 0.2442], ["C", 0.6667, 0.6667, 0.2442], ["C", 0.8333, 0.0, 0.2442], ["C", 0.6667, 0.1667, 0.2442], ["C", 0.8333, 0.5, 0.2442], ["C", 0.0, 0.8333, 0.2442], ["C", 0.0, 0.3333, 0.2442], ["H", 0.1667, 0.6667, 0.2686], ["H", 0.3333, 0.0, 0.2686], ["H", 0.1667, 0.1667, 0.2686], ["H", 0.3333, 0.5, 0.2686], ["H", 0.5, 0.8333, 0.2686], ["H", 0.5, 0.3333, 0.2686], ["H", 0.6667, 0.6667, 0.2686], ["H", 0.8333, 0.0, 0.2686], ["H", 0.6667, 0.1667, 0.2686], ["H", 0.8333, 0.5, 0.2686], ["H", 0.0, 0.8333, 0.2686], ["H", 0.0, 0.3333, 0.2686], ["Al", 0.6285, 0.6402, 0.6837], ["O", 0.3126, 0.0583, 0.7589], ["O", 0.3192, 0.1056, 0.857], ["O", 0.34, 0.2971, 0.8048], ["Al", 0.6647, 0.1567, 0.6904], ["O", 0.0387, 0.5965, 0.8177], ["O", 0.809, 0.0247, 0.8659], ["O", 0.8615, 0.1891, 0.9622], ["O", 0.4852, 0.6378, 0.9161], ["O", 0.7159, 0.3087, 0.8927], ["Sn", 0.0009, 0.1148, 0.8148], ["Al", 0.9896, 0.3316, 0.6869], ["O", 0.2497, 0.8729, 0.815], ["O", 0.8411, 0.5513, 0.86], ["Al", 0.4619, 0.8305, 0.9355], ["O", 0.6294, 0.4964, 0.7068], ["Al", 0.8438, 0.3865, 0.8636], ["O", 0.8346, 0.1907, 0.6632], ["Al", 0.1784, 0.6785, 0.6871], ["O", 0.495, 0.9701, 0.9621], ["O", 0.152, 0.8092, 0.6596], ["O", 0.8006, 0.2984, 0.8262], ["O", 0.1546, 0.4888, 0.9181], ["Al", 0.5229, 0.6647, 0.7496], ["O", 0.4983, 0.7667, 0.8553], ["Al", 0.0176, 0.342, 0.9449], ["O", 0.64, 0.3052, 0.6631], ["O", 0.8303, 0.2917, 0.7119], ["O", 0.1443, 0.0174, 0.9114], ["O", 0.6714, 0.3358, 0.9621], ["Al", 0.3365, 0.0097, 0.7184], ["O", 0.8296, 0.9639, 0.7773], ["Al", 0.9572, 0.6907, 0.8345], ["O", 0.3198, 0.6381, 0.807], ["Al", 0.3288, 0.4677, 0.8023], ["Al", 0.4981, 0.3206, 0.687], ["O", 0.1747, 0.3594, 0.9651], ["O", 0.0347, 0.7034, 0.7061], ["O", 0.3613, 0.5013, 0.7608], ["Al", 0.6905, 0.9858, 0.7545], ["O", 0.4953, 0.1415, 0.8071], ["O", 0.6419, 0.987, 0.7153], ["O", 0.9855, 0.8162, 0.7604], ["Al", 0.5332, 0.2216, 0.8757], ["O", 0.5224, 0.0574, 0.8635], ["O", 0.0267, 0.4992, 0.6627], ["Al", 0.6436, 0.3647, 0.9254], ["O", 0.0164, 0.4037, 0.8592], ["O", 0.6721, 0.6554, 0.8669], ["O", 0.1437, 0.5114, 0.7099], ["Al", 0.1713, 0.1604, 0.6868], ["O", 0.8254, 0.6943, 0.9639], ["Al", 0.681, 0.5012, 0.7442], ["O", 0.3474, 0.6595, 0.963], ["O", 0.541, 0.3634, 0.8495], ["Al", 0.6564, 0.6619, 0.9414], ["O", 0.998, 0.988, 0.9621], ["Al", 0.2919, 0.1806, 0.9266], ["Al", 0.1318, 0.0061, 0.8717], ["Al", 0.0083, 0.6739, 0.7444], ["O", 0.978, 0.2175, 0.9122], ["O", 0.8344, 0.8252, 0.9152], ["O", 0.5474, 0.8148, 0.7707], ["O", 0.8478, 0.5091, 0.7501], ["Al", 0.1318, 0.674, 0.9315], ["O", 0.5265, 0.5954, 0.8123], ["Al", 0.3899, 0.0129, 0.8346], ["O", 0.0952, 0.0011, 0.8056], ["O", 0.5097, 0.4887, 0.6606], ["O", 0.3433, 0.4525, 0.8595], ["O", 0.6898, 0.5422, 0.9169], ["Al", 0.6159, 0.9538, 0.8643], ["O", 0.3354, 0.3048, 0.7087], ["Al", 0.9987, 0.4059, 0.8138], ["O", 0.0262, 0.0003, 0.6631], ["Al", 0.5128, 0.7677, 0.8131], ["O", 0.2817, 0.3356, 0.9151], ["O", 0.0146, 0.5028, 0.9611], ["O", 0.6894, 0.668, 0.7552], ["Sn", 0.8246, 0.0098, 0.9125], ["O", 0.3238, 0.1692, 0.9639], ["O", 0.3376, 0.8444, 0.7076], ["Al", 0.035, 0.845, 0.6829], ["O", 0.4668, 0.2362, 0.9109], ["Al", 0.2056, 0.7026, 0.7994], ["O", 0.8139, 0.6806, 0.8112], ["O", 0.5097, 0.6795, 0.7102], ["Al", 0.998, 0.8437, 0.9399], ["O", 0.3339, 0.1902, 0.6615], ["O", 0.6511, 0.8149, 0.9612], ["O", 0.539, 0.9997, 0.6632], ["Al", 0.8312, 0.6716, 0.8908], ["O", 0.6347, 0.7993, 0.6636], ["Al", 0.6633, 0.1462, 0.8063], ["O", 0.9922, 0.3939, 0.774], ["O", 0.5042, 0.1654, 0.7078], ["Al", 0.4982, 0.8391, 0.69], ["Al", 0.4243, 0.2194, 0.781], ["O", 0.1326, 0.1737, 0.8581], ["O", 0.6138, 0.9374, 0.9078], ["Al", 0.1621, 0.9197, 0.779], ["Al", 0.832, 0.7964, 0.7787], ["O", 0.335, 0.6939, 0.6633], ["O", 0.9895, 0.6985, 0.9144], ["O", 0.4953, 0.5105, 0.9631], ["O", 0.7197, 0.1574, 0.7683], ["O", 0.5722, 0.3608, 0.7665], ["Al", 0.6498, 0.5549, 0.8335], ["O", 0.6063, 0.9677, 0.8199], ["O", 0.0595, 0.2246, 0.713], ["O", 0.3022, 0.7825, 0.9157], ["O", 0.0032, 0.8318, 0.8605], ["O", 0.1729, 0.7521, 0.7643], ["Al", 0.3317, 0.4993, 0.9402], ["Al", 0.4967, 0.625, 0.8761], ["Sn", 0.145, 0.3527, 0.8835], ["O", 0.1319, 0.3442, 0.8127], ["O", 0.1415, 0.3069, 0.6623], ["O", 0.834, 0.7084, 0.6651], ["Al", 0.3435, 0.2855, 0.8453], ["Al", 0.8453, 0.336, 0.7504], ["O", 0.1314, 0.8081, 0.9621], ["Sn", 0.2391, 0.4075, 0.7244], ["O", 0.171, 0.9998, 0.7052]]}, "definitions": "The barrier for holes is the channel's valence edge less the insulator's, and that for electrons is the insulator's conduction edge less the channel's. By our own rule, the glass's valence edge passes over one filled level for every 20 anions, which in oxides usually puts it 0.2 to 0.7 eV under the highest, and with nitrogen can put it further. Its conduction edge passes over up to as many empty levels that are spread over fewer than ten atoms.", "notes_on_the_results": {"why_null": "Most of this design's stacks have no gap, so charge can cross their interfaces and pin the line-up. The mean barriers are left null, as are those of each stack with no gap."}, "run_times": ["r²SCAN and HSE06 on the channel's crystal (8 atoms): 8 s on 16 vCPUs (Intel Xeon).", "melt, quench and vibrations of the glass with PET-MAD, 6 runs (125 atoms): 1,728 to 5,541 s each on 4 vCPUs (AMD EPYC, Intel Xeon).", "r²SCAN relaxation of the glass in the DFT code, 6 runs (125 atoms): 141 to 239 s each on 16 vCPUs (AMD EPYC).", "levels of the glass in the DFT code, once with HSE06 and twice with dielectric-dependent PBE0, 6 runs (125 atoms): 172 to 336 s each on 16 vCPUs (AMD EPYC, Intel Xeon).", "melt and quench of the insulator on the channel with PET-MAD, 10 runs (292 atoms): 1,385 to 2,320 s each on 16 vCPUs (AMD EPYC).", "r²SCAN relaxation of the stack in the DFT code, 10 runs (388 atoms): 195 to 873 s each on 16 vCPUs (AMD EPYC, Intel Xeon)."]}